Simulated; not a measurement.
{"formula": "CoS2", "space_group": "Pnma", "property": "orbital make-up of the electronic states", "method": {"name": "r²SCAN, with Löwdin's projections of the states", "program": "our DFT code", "known_error": "In our tests on 61 crystals, our DFT code and VASP agreed within 0.05 eV on a centre and 1 point on a share nine times in ten, but another choice of orbitals often changes a share by 10 to 60% of itself, and typically moves a centre by 0.1 eV, or by 0.3 for an early metal's d and 0.7 for a metal's p."}, "notes": ["Our DFT code projects the states on free atoms' orbitals, made orthogonal by Löwdin's method, and our own script averages over energy, so counts and shares are approximate.", "A shell's centre is the mean energy of the middle 80% of its filled states, over all its element's atoms, and its marks are the means around their 10% and 90% points. Its count includes its share of the bonds, so a formally empty shell has one too.", "Energies are from the valence-band top, and states are counted down to −12 eV, or −17 for S 3p. A shell may have gaps between its marks, so its centre is a mean and needn't be a level. Weight in a distant band can pull a mark far out, and the centre too.", "The shares of the highest filled and the lowest empty state are means over any states that are degenerate with them. Those within 0.3 eV can differ, since a flatter band nearby can outweigh that state.", "The rest of the states lies in shells that aren't named, such as most elements' outer s, or in no orbital, as between the atoms. Most metals' empty p shells aren't projected on, so their neighbours' counts and shares take in part of that weight."], "caution": "The crystal's structure or ground state is in some doubt; see the notes after the results.", "values": {"filled_shells": {"Co 3d": {"electrons_per_atom": 7.7, "centre_eV": -2.57, "lower_mark_eV": -5.1, "upper_mark_eV": -1.2}, "S 3p": {"electrons_per_atom": 4.3, "centre_eV": -4.62, "lower_mark_eV": -7.7, "upper_mark_eV": -1.3}}, "shares_within_0.3_eV_of_the_valence_band_top_percent": {"S 3p": 63, "Co 3d": 32, "the rest": 5}, "shares_within_0.3_eV_of_the_conduction_band_bottom_percent": {"Co 3d": 62, "S 3p": 28, "the rest": 10}, "shares_of_the_highest_filled_state_percent": {"S 3p": 65, "Co 3d": 31, "the rest": 4}, "shares_of_the_lowest_empty_state_percent": {"Co 3d": 66, "S 3p": 22, "the rest": 13}}, "structure": {"cell": {"a": 19.136, "b": 3.349, "c": 5.447}, "sites": [["Co", "4c", 0.0759, 0.25, 0.0709], ["Co", "4c", 0.3039, 0.25, 0.0444], ["S", "4c", 0.1236, 0.25, 0.4418], ["S", "4c", 0.2649, 0.25, 0.6661], ["S", "4c", 0.3576, 0.25, 0.4267], ["S", "4c", 0.4924, 0.25, 0.717]], "relaxed_in": "r²SCAN", "starting_structure": "a guess, made by putting other elements into another crystal's structure, and relaxing or resizing it with learned potentials"}, "ground_state": {"method": "r²SCAN", "program": "our DFT code", "energy_above_hull_meV_per_atom": 34, "magnetic_order": "none"}, "notes_on_the_results": {"notes": ["The remaining notes are on the crystal's structure and ground state.", "The crystal lies 34 meV per atom above another structure of this formula, a measured one (COD 9007682) in space group Pa-3.", "In r²SCAN, a gap as narrow as this crystal's is often half the real one, or less."]}, "run_times": {"this_property": ["Our DFT code, r²SCAN single point with density of states (24 atoms, 162 k-points, 510-point k-mesh for the density of states): 76 s on 16 vCPUs (Intel Xeon)."]}}